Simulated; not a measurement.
{"formula": "CaAl2", "space_group": "Fd-3m", "property": "relaxed structure and ground state", "method": {"name": "r²SCAN-L", "program": "VASP 6.6.1", "in_general": "The crystal is relaxed with density functional theory in VASP, a plane-wave PAW code, using r²SCAN-L, a meta-GGA functional that takes the density's Laplacian in place of the orbitals' kinetic energy, with spin. DFT starts from a learned potential's guess (PET-MAD or PET-OMat) where that lies near the starting structure, and from the starting structure too where the guess goes far. A few collinear magnetic orders are tried wherever a moment survives, and the relaxation keeps the starting symmetry unless such an order lowers it. All this is at 0 K, for perfectly ordered crystals, without zero-point energy, spin–orbit coupling, a Hubbard U or long-range dispersion forces. VASP gives the energies, forces and stresses, and our own optimiser moves the atoms and the cell, with the stress corrected for the finite cutoff. With moments it converges badly in VASP at these settings. In our tests on 16 small magnets a tenth of its runs failed, and only four crystals had a result after four or more hours on 16 CPUs. Four elements that it doesn't take here converged in it to energies that seem too low by over 0.1 eV per atom, and a compound could do the same.", "caveats": ["In our tests this functional took one or more elements, which it isn't run on, to energies that seem too low by over 0.1 eV per atom. A compound could do the same."]}, "structure": {"origin_choice": 2, "cell": {"a": 7.924}, "sites": [["Ca", "8a", 0.125, 0.125, 0.125], ["Al", "16d", 0.5, 0.5, 0.5]], "relaxed_in": "r²SCAN-L", "starting_structure": "a measured one from the Crystallography Open Database", "before_relaxation": {"space_group": "Fd-3m", "origin_choice": 2, "cell": {"a": 8.02}, "sites": [["Ca", "8a", 0.125, 0.125, 0.125], ["Al", "16d", 0.5, 0.5, 0.5]]}}, "values": {"volume_Å3_per_atom": 20.73, "density_g_per_cm3": 2.51, "formation_energy_eV_per_atom": -0.37, "band_gap_eV": 0.0, "magnetic_order": "none"}, "measured": ["Measured at an unlisted temperature: a = 8.020 Å (Zeitschrift für Kristallographie 100, 540, 1939; COD 1010450). Cells that old were often given in kX units, and so may be 0.2% too short. The relaxed volume is 3.5% smaller."], "notes_on_the_results": {"notes": ["Relaxed CaAl₂: space group Fd-3m, 6 atoms in the primitive cell, 20.73 Å³ per atom, 2.51 g/cm³", "Neighbours: Ca has 12 Al at 3.29 Å and 4 Ca at 3.43 Å. Al has 6 Al at 2.80 Å and 6 Ca at 3.29 Å [icosahedron].", "Formation energy: −0.370 eV per atom, from fcc Ca (space group Fm-3m) and fcc Al (space group Fm-3m).", "Magnetism: no moments survive from a start with parallel spins.", "Band gap (r²SCAN-L): none, so it is a metal. The density of states at the Fermi level, averaged over about 0.1 eV, is 0.44 per eV per atom."]}, "run_times": {"this_calculation": ["VASP, r²SCAN-L single point, 2 runs (6 atoms): 1.8 min (4×4×4 k-mesh, spin-polarised, light settings) and 2.0 min (7×7×7 k-mesh) on 4 vCPUs (AMD EPYC).", "The learned potential PET-OMat, finite-difference Hessian to precondition DFT's relaxation (6 atoms): 8 s on 4 vCPUs (AMD EPYC).", "VASP, r²SCAN-L relaxation (6 atoms, 6×6×6 k-mesh, 3 steps): 2.9 min on 4 vCPUs (AMD EPYC).", "VASP, r²SCAN-L single point with band energies (6 atoms, 7×7×7 k-mesh, bands at 45 k-points): 2.8 min on 4 vCPUs (AMD EPYC).", "Together these used 38 vCPU-minutes."]}}